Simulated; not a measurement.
{"formula": "Rb2TeOF4", "space_group": "Cmcm", "property": "Bader charges", "method": {"name": "r²SCAN, with Bader's analysis of the density", "program": "our DFT code", "known_error": "In our tests on over 100 crystals, our DFT code's and VASP's mean charges of an element differed by 0.01 e in the median, and by about 0.3 e at most, in perchlorates, where our DFT code's match a calculation with all the electrons."}, "notes": ["A Bader charge is not an oxidation state: in a salt it's usually smaller, and in an alloy it also counts how the atoms share the space.", "Our own script averages the atoms' charges, and gives any maximum of the density on a bond between two like atoms of a non-metal or metalloid to those atoms.", "The values leave out spin–orbit coupling.", "The remaining notes are on the crystal's structure and ground state.", "The gap of a halide in r²SCAN is typically 25 to 35% too narrow, by our tests."], "values": {"mean_charges_e": {"Rb": 0.91, "Te": 2.53, "O": -1.21, "F": -0.79}, "mean_basin_volumes_Å3": {"Rb": 25.7, "Te": 18.4, "O": 18.2, "F": 16.4}}, "structure": {"cell": {"a": 6.435, "b": 13.847, "c": 6.902}, "sites": [["Rb", "4c", 0, 0.0578, 0.25], ["Rb", "4c", 0, 0.7428, 0.25], ["Te", "4c", 0, 0.3932, 0.25], ["O", "4c", 0, 0.2636, 0.25], ["F", "16h", 0.2335, 0.3896, 0.042]], "relaxed_in": "r²SCAN", "starting_structure": "a calculated one, made by putting other elements into a structure from the Materials Project or the Crystallography Open Database and relaxing it with the learned potential PET-OMat"}, "ground_state": {"method": "r²SCAN", "program": "our DFT code", "energy_above_hull_meV_per_atom": 0, "magnetic_order": "none"}, "run_times": {"this_property": ["Our DFT code, r²SCAN single point with Bader charges (16 atoms, 144 k-points): 43 s on 4 vCPUs (Intel Xeon)."]}}